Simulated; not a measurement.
{"formula": "La12ScSn3", "space_group": "P4/mmm", "property": "magnetic moments under pressure", "method": {"name": "r²SCAN, from cells of slightly less and more volume with the shape and atoms relaxed, at 0 K", "program": "dft", "known_error": "In our tests of r²SCAN on three strongly magnetic metals, the net moment's fall with pressure was within 12% of the measured one in two of them, but three times too small in YFe₂, and in 29 crystals whose d ln m/d ln V was 1 or more, another meta-GGA found no magnetic order in half, and typically differed by a factor of two in the rest."}, "notes": ["The values leave out spin–orbit coupling.", "The remaining notes are on the crystal's structure and ground state.", "r²SCAN can give a metal moments that are too large, or that the real one lacks, and can choose the wrong order."], "structure": {"cell": {"a": 5.06, "c": 20.426}, "sites": [["La", "1a", 0, 0, 0], ["La", "1b", 0, 0, 0.5], ["La", "2g", 0, 0, 0.2522], ["La", "4i", 0, 0.5, 0.1282], ["La", "4i", 0, 0.5, 0.3767], ["Sc", "1c", 0.5, 0.5, 0], ["Sn", "1d", 0.5, 0.5, 0.5], ["Sn", "2h", 0.5, 0.5, 0.2535]], "relaxed_in": "r²SCAN", "starting_structure": "a calculated one from the Alexandria database"}, "values": {"log_moment_slope_with_log_volume": 5.91, "hydrostatic_bulk_modulus_GPa": 38.0}, "ground_state": {"method": "r²SCAN", "program": "dft", "energy_above_hull_meV_per_atom": 34, "magnetic_order": "antiferromagnetic"}, "notes_on_the_results": {"notes": ["With 2% less and more volume (steps of 0.02 in ln V), and the shape and atoms relaxed, in the same magnetic order, the pressure changes by +0.79 and −0.73 GPa, which is a bulk modulus of 38.0 GPa. Each 1% of volume changes a by 0.33% and c by 0.33%.", "The integral of the spin density's size, which is 0.29 μB per atom, changes by −11.66% when squeezed and by +11.96% when stretched, so d ln m/d ln V is 5.91."]}, "run_times": {"this_property": ["r²SCAN relaxation in a fixed cell, 5 runs (32 atoms, 98 k-points, spin-polarised): from 5.1 min (1 step) to 18 min (3 steps) on 16 vCPUs, summing to 60 min."]}}